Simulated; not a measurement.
{"material": "amorphous Zr₆₆La₃₄ oxide", "family": "optical oxide films and glasses", "design": {"base": "Zr", "second": "La", "second_percent": 34, "third": null, "third_percent": 0, "fourth": null, "fourth_percent": 0}, "nominal_atomic_percent": {"La": 12.01, "O": 64.66, "Zr": 23.32}, "method": "One cell of this glass, which learned potentials quenched from the melt and DFT then relaxed. One cell's values scatter about the glass's. Springs kept the hot anions from pairing. So fast a quench leaves more disorder than a real glass has, and the composition may really crystallise or unmix. VASP then calculated the cells in r²SCAN+rVV10 at one k-point, without spin. A cell counts as relaxed if no force is over 0.15 eV/Å. A learned potential proposes how the ions follow a strain or a field, and directions in which it slides are pinned. That can leave one cell's modulus a fifth too high. The moduli are Voigt's averages, an upper bound. Neighbours are counted within 1.32 times the cation's usual distance to its three nearest anions, and their means are over the cations. The mean bond length averages each kind of bond's median. The formation energy is from the elements' crystals and molecules, whose runs had their own cutoff and k-meshes, with no correction. The electrons' responses are plain r²SCAN's. The spectrum is of independent electrons on a finer mesh, with the empty bands raised by HSE06's shift. Tauc's line is fitted where α is 30,000 to 200,000 per cm, and no gap is given where it ends well below the cells' lowest transitions. The index is at 633 nm, from ε∞ in a finite field, with that spectrum's dispersion.", "check_against_measurements": {"summary": "Against measurements on dense films and bulk glasses of oxides and oxynitrides, this method's mean error, and its root-mean-square error in a change, were: density 1% low and 5% (45 cases); Young's modulus 18% low and 21% (29 cases); index 1% high and 3% (34 cases); dielectric constant κ 3% low and 37% (76 cases); Tauc gap 13% low and 23% (31 cases, and 1 with no value). Over amorphous materials of all sorts, they were 1% high and 2% for 50 bond lengths, and 1% high and 13% for 53 coordination numbers. No formation energy or thermal conductivity was compared.", "properties": {"density": {"bar": "met", "least_change_taken_as_resolved": "12%"}, "Young's modulus": {"bar": "missed, with an error in a change of 21% (23% among films), against a bar of 11% and 64% for predicting no change", "least_change_taken_as_resolved": "26%"}, "refractive index": {"bar": "missed, with an error in a change of 4.1% among films, against a bar of 3.5% and 19% for predicting no change", "least_change_taken_as_resolved": "7%"}, "dielectric constant κ": {"bar": "missed, with an error in a change of 37% (45% among films), against a bar of 15% and 90% for predicting no change", "least_change_taken_as_resolved": "57%"}, "Tauc gap": {"bar": "missed, with an error in a change of 23%, against a bar of 9% and 39% for predicting no change", "least_change_taken_as_resolved": "26%"}, "mean bond length": {"bar": "missed, with an error in a change of 2.7% among films, against a bar of 2% and 22% for predicting no change", "least_change_taken_as_resolved": "4%"}, "mean coordination number": {"bar": "missed, with an error in a change of 13% (15% among films), against a bar of 10% and 69% for predicting no change", "least_change_taken_as_resolved": "17%"}}}, "known_limit": "In the comparison with measurements, five of nine films with much La or Zr had a calculated κ of 1.6 to 1.8 times the measured one, though two of LaLuO₃ had a third too little. So a rise in κ that comes from adding either may not be real.", "atoms_in_the_cell": {"La": 12, "O": 64, "Zr": 23}, "density_g_per_cm3": 5.848, "youngs_modulus_gpa": 120.504, "mean_coordination": 6.743, "mean_bond_length_angstrom": 2.263, "formation_energy_ev_per_atom": -3.72, "static_dielectric_constant": 26.097, "refractive_index": 2.149, "tauc_gap_ev": 5.245, "bulk_modulus_gpa": 120.535, "shear_modulus_gpa": 45.188, "electronic_dielectric_constant": 4.467, "hse06_gap_between_levels_at_gamma_ev": 5.069, "failures": [], "structure_from_the_learned_potential": {"cubic_cell_side_angstrom": 11.091, "positions_angstrom": {"La": [[2.722, 7.692, 8.777], [6.174, 2.463, 10.948], [0.961, 7.77, 1.71], [6.814, 8.423, 2.618], [2.759, 6.514, 5.034], [5.246, 6.546, 0.094], [8.208, 4.608, 8.533], [4.086, 10.484, 0.246], [3.126, 2.571, 9.045], [10.703, 2.481, 10.625], [7.917, 10.159, 5.538], [8.232, 5.113, 1.459]], "O": [[7.446, 7.407, 0.541], [6.348, 3.362, 2.202], [9.655, 4.475, 10.707], [5.736, 10.425, 3.911], [1.22, 7.946, 6.386], [10.57, 3.367, 8.175], [4.233, 1.478, 6.64], [0.115, 10.586, 3.303], [8.46, 10.015, 2.908], [0.312, 0.603, 0.836], [6.906, 1.378, 5.263], [6.853, 4.747, 10.678], [7.152, 9.749, 10.094], [10.679, 7.726, 3.645], [9.271, 4.645, 3.776], [0.711, 5.191, 2.008], [7.828, 3.348, 6.489], [10.466, 2.172, 2.917], [3.128, 11.071, 2.374], [8.086, 1.594, 3.075], [2.697, 4.411, 6.796], [10.659, 3.13, 5.608], [9.432, 6.744, 9.144], [3.906, 5.447, 1.739], [3.839, 3.101, 0.022], [9.753, 9.931, 11.064], [1.326, 3.994, 10.2], [5.379, 3.327, 8.263], [10.364, 0.709, 8.965], [9.436, 0.884, 5.749], [8.634, 1.213, 0.254], [3.697, 9.727, 7.822], [1.624, 2.826, 1.77], [1.673, 2.048, 4.31], [1.947, 9.408, 0.209], [9.114, 9.269, 8.491], [7.192, 0.029, 7.678], [0.569, 8.691, 9.093], [1.738, 2.007, 6.976], [4.662, 2.559, 4.008], [4.753, 8.504, 9.878], [4.831, 7.867, 4.392], [5.113, 0.575, 9.375], [9.862, 8.719, 5.837], [2.668, 10.407, 5.068], [6.327, 8.841, 6.827], [6.376, 6.004, 2.564], [3.966, 5.61, 9.351], [5.737, 0.696, 1.353], [9.809, 5.964, 6.699], [0.554, 5.41, 4.96], [2.041, 0.499, 9.337], [7.739, 2.125, 8.985], [0.768, 6.102, 8.319], [2.778, 4.378, 3.953], [6.532, 5.967, 7.532], [4.624, 8.762, 1.773], [10.176, 7.125, 0.472], [2.14, 8.356, 3.68], [0.639, 10.709, 6.638], [7.745, 7.335, 4.713], [1.826, 6.439, 11.019], [4.073, 6.989, 6.921], [5.104, 5.168, 5.238]], "Zr": [[4.682, 5.139, 7.6], [8.789, 8.274, 10.399], [6.048, 7.122, 5.847], [8.771, 2.59, 4.795], [6.062, 1.295, 3.221], [9.444, 0.376, 2.022], [6.46, 1.9, 7.213], [3.896, 9.548, 3.591], [1.405, 0.933, 2.612], [5.658, 9.812, 8.545], [0.612, 9.295, 4.924], [3.147, 2.86, 5.346], [5.054, 4.576, 3.203], [0.554, 3.821, 3.491], [9.656, 6.459, 4.725], [8.426, 0.141, 9.475], [0.625, 10.378, 10.211], [2.402, 4.429, 0.823], [10.86, 1.469, 7.038], [10.444, 7.918, 7.636], [2.666, 0.022, 6.916], [0.426, 4.65, 6.902], [0.024, 5.84, 10.228]]}}, "structure_relaxed_by_dft": {"cubic_cell_side_angstrom": 11.079, "positions_angstrom": {"La": [[2.713, 7.686, 8.783], [6.177, 2.463, 10.928], [0.987, 7.776, 1.701], [6.784, 8.407, 2.614], [2.751, 6.514, 5.036], [5.237, 6.526, 0.094], [8.185, 4.596, 8.525], [4.096, 10.469, 0.246], [3.124, 2.583, 9.015], [10.668, 2.48, 10.622], [7.902, 10.148, 5.498], [8.225, 5.123, 1.47]], "O": [[7.445, 7.393, 0.553], [6.363, 3.341, 2.23], [9.639, 4.473, 10.726], [5.747, 10.406, 3.907], [1.211, 7.94, 6.392], [10.526, 3.363, 8.162], [4.219, 1.488, 6.659], [0.11, 10.573, 3.287], [8.462, 9.961, 2.884], [0.355, 0.607, 0.811], [6.865, 1.39, 5.255], [6.832, 4.751, 10.666], [7.15, 9.726, 10.082], [10.695, 7.719, 3.649], [9.263, 4.642, 3.762], [0.693, 5.191, 1.968], [7.798, 3.345, 6.481], [10.462, 2.176, 2.852], [3.136, 11.073, 2.383], [8.095, 1.531, 3.095], [2.708, 4.405, 6.802], [10.629, 3.128, 5.59], [9.414, 6.729, 9.149], [3.901, 5.436, 1.74], [3.83, 3.084, 0.015], [9.751, 9.941, 11.072], [1.316, 3.984, 10.176], [5.378, 3.333, 8.267], [10.351, 0.707, 8.958], [9.41, 0.888, 5.731], [8.619, 1.223, 0.25], [3.722, 9.701, 7.781], [1.657, 2.836, 1.788], [1.649, 2.051, 4.305], [1.955, 9.405, 0.186], [9.117, 9.261, 8.501], [7.191, 0.022, 7.663], [0.557, 8.659, 9.105], [1.72, 2.025, 6.957], [4.641, 2.551, 4.01], [4.753, 8.491, 9.871], [4.823, 7.857, 4.392], [5.127, 0.577, 9.351], [9.847, 8.711, 5.83], [2.651, 10.404, 5.072], [6.34, 8.823, 6.808], [6.36, 5.99, 2.575], [3.944, 5.59, 9.352], [5.738, 0.689, 1.344], [9.794, 5.955, 6.699], [0.549, 5.394, 4.958], [2.056, 0.466, 9.26], [7.726, 2.126, 8.979], [0.762, 6.086, 8.313], [2.777, 4.381, 3.951], [6.523, 5.966, 7.529], [4.599, 8.748, 1.779], [10.18, 7.131, 0.483], [2.148, 8.35, 3.682], [0.625, 10.705, 6.636], [7.741, 7.338, 4.693], [1.842, 6.439, 10.998], [4.069, 6.981, 6.922], [5.104, 5.156, 5.244]], "Zr": [[4.673, 5.138, 7.598], [8.794, 8.276, 10.403], [6.051, 7.105, 5.833], [8.738, 2.602, 4.792], [6.059, 1.308, 3.214], [9.443, 0.345, 2.013], [6.432, 1.886, 7.213], [3.891, 9.553, 3.604], [1.405, 0.945, 2.607], [5.66, 9.782, 8.519], [0.614, 9.296, 4.919], [3.125, 2.857, 5.336], [5.039, 4.565, 3.211], [0.532, 3.825, 3.46], [9.657, 6.465, 4.727], [8.412, 0.142, 9.465], [0.629, 10.376, 10.178], [2.407, 4.422, 0.802], [10.828, 1.472, 7.018], [10.429, 7.9, 7.629], [2.655, 0.026, 6.938], [0.421, 4.636, 6.899], [0.026, 5.832, 10.231]]}}, "run_times": ["melt and quench on the learned potential PET-MAD-S 1.6 (with VASP's single points, to correct its pressure), 6 runs (99 to 102 atoms): 5,118 to 9,696 s each on 4 vCPUs (AMD EPYC).", "r²SCAN+rVV10 relaxation in VASP, 6 runs (99 to 102 atoms): 401 to 1,332 s each on 16 vCPUs (AMD EPYC, Intel Xeon).", "r²SCAN response to a field in VASP, 4 runs (99 to 102 atoms): 1,624 to 4,077 s each on 16 vCPUs (AMD EPYC, Intel Xeon).", "r²SCAN+rVV10 force constants in VASP, 4 runs (99 to 102 atoms): 831 to 1,264 s each on 16 vCPUs (AMD EPYC).", "r²SCAN+rVV10 elastic constants in VASP, 6 runs (99 to 102 atoms): 1,234 to 2,206 s each on 16 vCPUs (AMD EPYC, Intel Xeon).", "HSE06 levels in VASP, 4 runs (99 to 102 atoms): 348 to 581 s each on 16 vCPUs (AMD EPYC).", "r²SCAN optical spectrum in VASP, 4 runs (99 to 102 atoms): 794 to 1,352 s each on 16 vCPUs (AMD EPYC, Intel Xeon)."]}